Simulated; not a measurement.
{"reaction": "ZnCl2(NCMe) → ZnCl2 + MeCN", "what": "Loss of NCMe from (acetonitrile)dichlorozinc as a neutral molecule, in the gas", "ligands": {"NCMe": "acetonitrile"}, "about": "Each species is calculated as one uncharged molecule in vacuum, in its lowest form found, whatever its form in a real solid, liquid or vapour. Molecules are chosen to fill series, and some have never been made.", "series": ["Loss of NCMe from MCl2(NCMe) as a neutral molecule, in the gas", "Loss of L from ZnCl2L as a neutral molecule, in the gas", "Loss of NCMe from Zn(NCMe)Z2 as a neutral molecule, in the gas"], "method": {"program": "The DFT code, in Gaussian basis sets, with all electrons and scalar relativity (X2C).", "structures": "Shapes, conformers and spins were searched with the learned potential OrbMol-v2. The lowest few of each spin were then relaxed in PBE0-D3(BJ), which also gave the harmonic vibrations. That used x2c-TZVPPall on C and H, and the energies' basis on other atoms.", "energies": "Single points on those structures, each with a search for lower electronic states, in x2c-TZVPPall (quadruple zeta from K on) with added diffuse functions, and with no counterpoise correction. Open shells are unrestricted, and so is a singlet where that lowers it. Each species has the spin that is lowest in ωB97M-V, which is the main method. ωB97M(2) is a double hybrid.", "CCSD(T)": "On restricted Hartree–Fock orbitals, in x2c-TZVPPall, plus MP2's change on going to x2c-QZVPPall with added diffuse functions. Hf to Hg instead have cc-pwCVTZ-PP and cc-pwCVQZ-PP, with core potentials. The valence is correlated, with any shells just under it, and the rest is frozen. It isn't extrapolated to a complete basis.", "thermal_terms": "An ideal gas at 1 bar, of rigid rotors with PBE0-D3(BJ)'s unscaled harmonic vibrations. The entropy of modes under about 100 cm⁻¹ is damped by Grimme's formula. Only one conformer counts, so entropies and free energies of floppy molecules are rough. All the methods share these terms, and the spin–orbit shift.", "charges_and_bond_orders": "Intrinsic charges and spin populations come from the DFT code's own form of intrinsic atomic orbitals, and bond orders are Wiberg–Mayer indices in similar orbitals.", "spin_orbit_coupling": "Only degenerate radicals' first-order lowering is counted, from their PBE0 orbitals, or for a free atom from the DFT code's built-in PBE atom."}, "check_against_measurements": "This reaction counts as unchecked, as the check had too few cases like it. On 25 measured binding enthalpies of neutral ligands (mostly CO on transition metals, and amines and ethers on group 13), ωB97M-V is off by a mean of 13 kJ/mol (12%), and misses the marks that were set beforehand.", "check_of_the_search": "Of 139 random reactions that were searched again, with 2.5 times the effort and other random starts, 0 of 263 species and 2 of 32 saddles came out over 4 kJ/mol lower. The largest fall in a barrier was 41 kJ/mol (13%). The reaction enthalpies moved by a mean of 0.1 kJ/mol (0.04%). That leaves out 1 whose repeat hadn't ended.", "products_less_reactants": {"enthalpy_at_298_K_kJ_per_mol": {"ωB97M-V": 56.5, "PBE0-D3(BJ)": 57.6, "r²SCAN-D4": 60.7, "ωB97M(2)": 58.7, "CCSD(T)": 61.9}, "agreement": "The 5 values agree on its sign. They span 5 kJ/mol, or 10% of ωB97M-V's.", "its_parts_kJ_per_mol": {"ωB97M-V electronic energy": 60.6, "spin–orbit shift": 0.0, "PBE0-D3(BJ) zero-point energy": -2.7, "heating to 298 K": -1.5}, "PBE0-D3(BJ)_entropy_at_298_K_J_per_mol_K": 103, "ωB97M-V_Gibbs_energy_at_1_bar_kJ_per_mol": {"298 K": 26, "500 K": 2, "700 K": -21}, "D3(BJ)_dispersion's_part_of_PBE0's_value_kJ_per_mol": 6.6}, "the_broken_bond_in_PBE0-D3(BJ)": {"ligand": "NCMe", "distances_Å": {"Zn–N": 2.105}, "bond_order": 0.15, "relaxed_force_constant_N_per_m": 59, "ligand's_intrinsic_charge_e": 0.06, "ligand's_Bader_charge_e": 0.09, "electronic_energy_to_part_the_unrelaxed_fragments_kJ_per_mol": 88, "their_relaxation_afterwards_kJ_per_mol": {"the rest": -26, "the ligand": 0}}, "ceilings_on_the_rate": {"method": "A rough ceiling, as no path was searched: the equilibrium constant, times the rate at which the two products would rejoin if every collision of hard spheres 5 Å across did so, and at most kT/h. A barrier to rejoining, a change of spin or the need to line up makes the real rate lower, perhaps by powers of ten. It's the forward rate alone, in the high-pressure limit, so a small molecule at a reactor's pressure can be far slower, and a surface far faster. The rates aren't checked against measurements, and an error of 10 kJ/mol changes one 8-fold at 300 °C. The methods share their entropies, whose error can be tenfold too, and isn't in the spread.", "200 °C": {"log10_of_the_rate_per_s": {"ωB97M-V": 9.2, "PBE0-D3(BJ)": 9.1, "r²SCAN-D4": 8.7, "ωB97M(2)": 9.0, "CCSD(T)": 8.6}, "spread_across_methods_in_powers_of_ten": 0.6, "in_ωB97M-V": {"set_by": "the products' parting", "ΔH_kJ_per_mol": 54, "log10_of_the_prefactor_of_exp(−ΔH/RT)_per_s": 15.2}}, "300 °C": {"log10_of_the_rate_per_s": {"ωB97M-V": 10.3, "PBE0-D3(BJ)": 10.2, "r²SCAN-D4": 10.0, "ωB97M(2)": 10.1, "CCSD(T)": 9.8}, "spread_across_methods_in_powers_of_ten": 0.5, "in_ωB97M-V": {"set_by": "the products' parting", "ΔH_kJ_per_mol": 53, "log10_of_the_prefactor_of_exp(−ΔH/RT)_per_s": 15.2}}, "400 °C": {"log10_of_the_rate_per_s": {"ωB97M-V": 11.1, "PBE0-D3(BJ)": 11.0, "r²SCAN-D4": 10.8, "ωB97M(2)": 11.0, "CCSD(T)": 10.7}, "spread_across_methods_in_powers_of_ten": 0.4, "in_ωB97M-V": {"set_by": "the products' parting", "ΔH_kJ_per_mol": 52, "log10_of_the_prefactor_of_exp(−ΔH/RT)_per_s": 15.2}}}, "species": [{"species": "ZnCl2(NCMe)", "name": "(acetonitrile)dichlorozinc", "formula": "C2H3Cl2NZn", "spin": "singlet", "starts_relaxed": {"by the learned potential": 48, "by DFT, until clearly higher": 2}, "in_PBE0-D3(BJ)": {"bonds_to_the_centre": [{"ligand": "Cl", "count": 2, "distances_Å": {"Zn–Cl": 2.12}, "bond_order": 0.43, "relaxed_force_constant_N_per_m": 212, "ligand's_intrinsic_charge_e": -0.72}, {"ligand": "NCMe", "count": 1, "distances_Å": {"Zn–N": 2.105}, "bond_order": 0.15, "relaxed_force_constant_N_per_m": 59, "ligand's_intrinsic_charge_e": 0.06}], "angles_degrees": {"Cl–Zn–Cl": [148], "Cl–Zn–N": [106]}, "centre's_charge_e": {"intrinsic": 1.39, "Bader": 1.17}, "dipole_moment_D": 9.42, "highest_filled_level_eV": -7.94, "orbital_gap_eV": 6.82, "zero_point_energy_kJ_per_mol": 128.5, "entropy_at_298_K_J_per_mol_K": 413, "strongest_harmonic_infrared_bands_[cm⁻¹,km/mol]": [[132, 15], [199, 19], [452, 80], [1455, 27], [2433, 93]], "atoms_Å": "Zn 0.000 0.000 0.000; Cl 2.044 0.563 -0.026; Cl -1.831 -0.071 1.066; C -0.828 -1.981 -4.170; C -0.577 -1.371 -2.887; N -0.378 -0.887 -1.871; H -1.369 -2.918 -4.030; H -1.429 -1.308 -4.783; H 0.118 -2.180 -4.673"}}, {"species": "ZnCl2", "name": "zinc dichloride", "formula": "Cl2Zn", "spin": "singlet", "starts_relaxed": {"by the learned potential": 8, "by DFT, until clearly higher": 3}, "in_PBE0-D3(BJ)": {"bonds_to_the_centre": [{"ligand": "Cl", "count": 2, "distances_Å": {"Zn–Cl": 2.066}, "bond_order": 0.51, "relaxed_force_constant_N_per_m": 273, "ligand's_intrinsic_charge_e": -0.67}], "angles_degrees": {"Cl–Zn–Cl": [180]}, "centre's_charge_e": {"intrinsic": 1.34, "Bader": 1.11}, "dipole_moment_D": 0.0, "highest_filled_level_eV": -9.17, "orbital_gap_eV": 7.49, "zero_point_energy_kJ_per_mol": 6.6, "entropy_at_298_K_J_per_mol_K": 274, "strongest_harmonic_infrared_bands_[cm⁻¹,km/mol]": [[109, 24], [519, 76]], "atoms_Å": "Zn 0.000 0.000 0.000; Cl 1.932 -0.176 0.710; Cl -1.933 0.175 -0.709"}}, {"species": "MeCN", "name": "acetonitrile", "formula": "C2H3N", "smiles": "CC#N", "spin": "singlet"}], "run_times": ["search over shapes, conformers and spins, with the learned potential OrbMol-v2, 3 runs (3 to 9 atoms): 10 to 54 s each on 4 vCPUs (AMD EPYC, Intel Xeon).", "PBE0-D3(BJ) relaxations and vibrations, in the DFT code, 3 runs (3 to 9 atoms): 22 to 300 s each on 4 vCPUs (AMD EPYC).", "single points in four functionals, with PBE0's charges and bond orders, in the DFT code, 3 runs (3 to 9 atoms): 14 to 107 s each on 4 vCPUs (AMD EPYC).", "CCSD(T) in a triple-zeta basis, and MP2 in a quadruple-zeta one, in the DFT code (9 atoms): 71 s on 16 vCPUs (AMD EPYC).", "CCSD(T) in a triple-zeta basis, and MP2 in a quadruple-zeta one, in the DFT code, 2 runs (3 to 6 atoms): 6 to 9 s each on 4 vCPUs (AMD EPYC).", "PBE0-D3(BJ) single points of the two unrelaxed fragments, in the DFT code (3 atoms): 8 s on 4 vCPUs (AMD EPYC)."]}